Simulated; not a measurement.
{"formula": "InCrBr3", "space_group": "P2_1/c", "property": "refractive index and optical absorption", "method": {"name": "r²SCAN+U+rVV10 by independent particles, moved to HSE06's gap, without excitons, local fields, phonons or spin–orbit coupling", "program": "dft", "known_error": "We have no test on magnets, and in our tests on 54 other crystals with direct gaps over 1.2 eV, it missed the refractive index measured below the gap by 3% on average."}, "notes": ["In a magnet one shift for all transitions is crude, and those within an ion's own shell, which colour many such crystals, are missing.", "Spin–orbit coupling, which is left out, may change the gap and this spectrum.", "The onsets share the error of HSE06's gap. In our tests on 44 magnetic insulators of 3d metals, HSE06 missed the measured gap, mostly an edge of absorption, by 0.7 eV on average, and was usually too wide.", "The remaining notes are on the crystal's structure and ground state.", "In our tests on five chlorides and bromides, the gap in r²SCAN with a U was up to 1.5 eV too narrow.", "r²SCAN+U+rVV10 can choose the wrong magnetic order, or give one to a crystal that really has none."], "values": {"refractive_index_at_long_wavelengths": 2.18, "electronic_permittivity": 4.74, "refractive_index_at_589_nm": 2.31, "refractive_index_at_589_nm_by_polarisation": {"at 41° from c": 2.23, "along b": 2.34, "at 46° from a": 2.35}, "birefringence_at_long_wavelengths": 0.106, "birefringence_at_589_nm": 0.12, "abbe_number": null, "onset_of_direct_absorption_at_1_per_μm_eV": 2.47, "onset_above_band_gap_eV": 0.02, "onset_of_direct_absorption_at_10_per_μm_eV": 4.16, "direct_absorption_at_589_nm_per_μm": 0, "efficiency_of_an_ideal_solar_cell_0.5_μm_thick_by_direct_absorption_percent": 12.7}, "structure": {"cell": {"a": 4.093, "b": 14.854, "c": 9.329, "beta": 94.19}, "sites": [["In", "4e", 0.2374, 0.169, 0.4625], ["Cr", "4e", 0.2395, 0.5512, 0.6588], ["Br", "4e", 0.208, 0.1027, 0.0321], ["Br", "4e", 0.2578, 0.7051, 0.7744], ["Br", "4e", 0.2925, 0.5064, 0.1702]], "relaxed_in": "r²SCAN+U+rVV10 (U = 1 eV on Cr)", "starting_structure": "a calculated one from the Materials Project"}, "ground_state": {"method": "r²SCAN+U+rVV10", "program": "dft", "energy_above_hull_meV_per_atom": 3, "magnetic_order": "antiferromagnetic"}, "notes_on_the_results": {"notes": ["Every transition is moved up by 1.04 eV, which makes the least direct gap 2.45 eV, as in HSE06. That is also its band gap.", "The transition across r²SCAN+U+rVV10's least direct gap is weak: its Kane energy 2|p|²/m is 0.05 eV, as a mean over polarisations. Several states lie at each end, and the Kane energy is summed over those at one end. The first transition at that point whose mean Kane energy is 1 eV or more lies 1.39 eV higher.", "Some polarisation reaches 1 per μm at 2.45 eV, and at 2.55 eV all of them do, a spread of 0.10 eV. The first polarisation lies along b and the last at 38° from c, 90° apart.", "Up to 9 eV, the mean ε₂, smoothed, has peaks of 0.69 at 2.7 eV and 6.7 at 5.4 eV.", "The mean index rises by 0.2075 from 656 to 486 nm, for an Abbe number of 6.3, which doesn't count, since the crystal absorbs at or near those wavelengths.", "Sunlight (AM1.5G) offers 6.9 mA/cm² above the band gap of 2.45 eV, of which a film 500 nm thick on a mirror, with no reflection at its front, absorbs 6.4. With only the radiative loss of a perfect absorber with that gap, a film's efficiency would be 12.7%."]}, "run_times": {"this_property": ["HSE06 single point with band energies (40 atoms, 4 k-points, bands at 8 k-points, spin-polarised): 3.0 min on 32 vCPUs (AMD EPYC).", "r²SCAN+U+rVV10 single point with independent-particle optics (40 atoms, 40 k-points, 239 empty bands, spin-polarised): 2.3 h on 32 vCPUs (AMD EPYC).", "r²SCAN+U+rVV10 single point with independent-particle optics (40 atoms, 40 k-points, 1 k-point for the optics, 101 empty bands, spin-polarised): 2.2 min on 16 vCPUs (AMD EPYC).", "Together these used 74 vCPU-hours."]}}